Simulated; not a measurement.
{"formula": "TaCoRhIr", "space_group": "Pmmm", "property": "magnetic moments under pressure", "method": {"name": "r²SCAN, from cells of slightly less and more volume with the shape and atoms relaxed, at 0 K", "program": "dft", "known_error": "In our tests of r²SCAN on three strongly magnetic metals, the net moment's fall with pressure was within 12% of the measured one in two of them, but three times too small in YFe₂, and in 29 crystals whose d ln m/d ln V was 1 or more, another meta-GGA found no magnetic order in half, and typically differed by a factor of two in the rest."}, "notes": ["The values leave out spin–orbit coupling.", "The remaining notes are on the crystal's structure and ground state.", "r²SCAN puts the magnetic metals Cr, Fe and Co too low in energy beside many of their compounds, so one that has been made can seem unstable, most of all where that element is among its competing phases.", "r²SCAN can give a metal moments that are too large, or that the real one lacks, and can choose the wrong order."], "structure": {"cell": {"a": 3.71, "b": 3.905, "c": 3.858}, "sites": [["Ta", "1a", 0, 0, 0], ["Co", "1g", 0, 0.5, 0.5], ["Rh", "1d", 0.5, 0, 0.5], ["Ir", "1f", 0.5, 0.5, 0]], "relaxed_in": "r²SCAN", "starting_structure": "a calculated one from the Alexandria database"}, "values": {"log_moment_slope_with_log_volume": 2.42, "hydrostatic_bulk_modulus_GPa": 260}, "ground_state": {"method": "r²SCAN", "program": "dft", "energy_above_hull_meV_per_atom": 3, "magnetic_order": "antiferromagnetic"}, "notes_on_the_results": {"notes": ["With 2% less and more volume (steps of 0.02 in ln V), and the shape and atoms relaxed, in the same magnetic order, the pressure changes by +5.43 and −4.99 GPa, which is a bulk modulus of 260 GPa. Each 1% of volume changes a by 0.20%, b by 0.43% and c by 0.37%.", "The integral of the spin density's size, which is 0.47 μB per atom, changes by −5.18% when squeezed and by +4.50% when stretched, so d ln m/d ln V is 2.42."]}, "run_times": {"this_property": ["r²SCAN relaxation in a fixed cell, 6 runs (8 atoms, 800 k-points, spin-polarised, 1 step): 13 to 26 s each on 16 vCPUs, summing to 1.7 min."]}}